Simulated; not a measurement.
{"material": "amorphous Si₁O₀.₄₄N₁.₀₄ on GaN", "family": "amorphous insulators on GaN and silicon carbide", "design": {"channel": "GaN", "host": "Si", "guest": "Si", "share": 0.2, "nitrogen": 0.7}, "what": "one cell of amorphous Si₁O₀.₄₄N₁.₀₄", "formula": "N54O23Si52", "method": "Quenched from the melt with the learned potential PET-MAD, which also gave the vibrations, and relaxed with its cell in r²SCAN (our DFT code). The gap with vibrations is from one snapshot, so its difference from the gap at rest is noisy. A gap is at Γ. It passes over one filled level for every 20 anions, and up to as many empty ones that are spread over fewer than ten atoms. The optical permittivity is from r²SCAN in VASP.", "check_against_measurements": {"summary": "Barriers for holes were compared with 18 photoemission values from three groups, mostly of simple oxides on GaN. A change of insulator within one group's values was 0.63 eV off, against 1.03 eV for predicting no change, but among the metal oxides alone it was hardly better than predicting no change. Barriers for electrons failed the same check (1.6 eV off, no better than no change), and oxynitrides, the interface's own dipole and the other properties are unchecked.", "properties": {"barrier for holes": {"bar": "missed, with an error in a change of 0.63 eV, where 0.5 was allowed and predicting no change gives 1.03", "least_change_taken_as_resolved": "0.65 eV"}}, "failed": {"barrier for electrons": "an error in a change of 1.63 eV, against a bar of 0.50 and 1.60 for predicting no change"}}, "known_limit": "Against 12 measured cases on GaN and SiC, ten of this method's conduction edges were within about 0.8 eV, as often high as low. MgO's was about 3 eV too low, and that of an oxide of Al and Ti 1.5 eV too high. So a change in the barrier for electrons between insulators was no better than predicting none.", "caveats": ["By our own rule, a cell is partly crystallised if its cations' strongest Bragg peak is over half a perfect crystal's. Glassy ones have 0.15 to 0.4 of it, and some lie between.", "The hybrid's gaps of these glasses can miss those of real films by about 2 eV either way. Silica's is 9.9 eV against a measured 8.9 (Afanas'ev and Stesmans, 2000), and MgO's barriers on GaN are 2.3 eV for holes and 0.1 for electrons, against a measured 1.2 and 2.8 (Supardan and colleagues, 2019)."], "quench_ps": 13.8, "partly_crystallised": false, "density_g_cm3": 2.641, "optical_permittivity_zz": 3.199, "gap_ev": {"r2scan": 3.55, "hse06": 4.477, "dielectric_dependent_pbe0": 5.791, "dielectric_dependent_pbe0_with_vibrations": 5.291}, "cations": {"Si": {"anions_around": 4.0, "median_bond_angstrom": 1.73}}, "largest_force_left_ev_angstrom": 0.05, "structure_from_learned_potential": {"lattice_angstrom": [[11.777, 0.0, 0.0], [0.0, 11.777, 0.0], [0.0, 0.0, 11.777]], "sites_fractional": [["Si", 0.4729, 0.1377, 0.2657], ["Si", 0.1381, 0.692, 0.5629], ["Si", 0.7842, 0.5037, 0.8656], ["N", 0.0298, 0.8848, 0.379], ["O", 0.3997, 0.1889, 0.9818], ["Si", 0.8434, 0.6128, 0.2277], ["Si", 0.0145, 0.0594, 0.8888], ["N", 0.9785, 0.5824, 0.709], ["Si", 0.3696, 0.714, 0.8977], ["O", 0.2708, 0.9686, 0.6336], ["N", 0.0034, 0.3412, 0.6883], ["Si", 0.5419, 0.7634, 0.5705], ["N", 0.6862, 0.8624, 0.8323], ["O", 0.5562, 0.8863, 0.311], ["Si", 0.8909, 0.4428, 0.0355], ["N", 0.3935, 0.4419, 0.1684], ["Si", 0.7989, 0.8278, 0.086], ["O", 0.3875, 0.4823, 0.7896], ["N", 0.7036, 0.6266, 0.8822], ["N", 0.7914, 0.4452, 0.7291], ["N", 0.9075, 0.4922, 0.1735], ["N", 0.0895, 0.9383, 0.8613], ["Si", 0.3976, 0.4731, 0.9269], ["Si", 0.8529, 0.5519, 0.6485], ["Si", 0.3677, 0.9242, 0.0241], ["N", 0.9495, 0.1248, 0.4018], ["N", 0.6056, 0.8937, 0.534], ["Si", 0.6288, 0.726, 0.801], ["N", 0.6089, 0.1728, 0.8992], ["Si", 0.4954, 0.8087, 0.218], ["N", 0.2926, 0.8311, 0.9366], ["N", 0.8053, 0.5774, 0.5275], ["Si", 0.0201, 0.4007, 0.1904], ["N", 0.825, 0.2263, 0.5768], ["N", 0.1842, 0.5584, 0.6149], ["N", 0.8338, 0.9976, 0.5801], ["Si", 0.8267, 0.8843, 0.8471], ["N", 0.5039, 0.9815, 0.9792], ["N", 0.8299, 0.1778, 0.1838], ["N", 0.5956, 0.5533, 0.0807], ["O", 0.3804, 0.2684, 0.546], ["N", 0.1973, 0.2501, 0.0835], ["Si", 0.2632, 0.5322, 0.7451], ["Si", 0.1789, 0.8808, 0.4002], ["O", 0.5944, 0.2248, 0.5331], ["O", 0.8723, 0.8483, 0.9695], ["Si", 0.3178, 0.2695, 0.6691], ["Si", 0.3015, 0.1523, 0.0729], ["Si", 0.0497, 0.0289, 0.3612], ["Si", 0.4547, 0.578, 0.1238], ["Si", 0.6833, 0.6587, 0.0321], ["Si", 0.0828, 0.4702, 0.6835], ["Si", 0.1468, 0.8369, 0.957], ["N", 0.4014, 0.849, 0.1335], ["N", 0.1503, 0.7902, 0.6706], ["O", 0.2796, 0.4168, 0.9759], ["N", 0.0724, 0.7269, 0.8897], ["O", 0.086, 0.0468, 0.227], ["O", 0.2937, 0.6593, 0.7969], ["N", 0.9194, 0.5303, 0.923], ["Si", 0.0595, 0.8189, 0.7751], ["N", 0.0792, 0.1928, 0.8659], ["N", 0.6207, 0.3436, 0.1652], ["Si", 0.2572, 0.3902, 0.1099], ["Si", 0.9158, 0.1146, 0.5428], ["N", 0.7259, 0.6118, 0.312], ["N", 0.9182, 0.8381, 0.7382], ["N", 0.7559, 0.4149, 0.9806], ["Si", 0.1185, 0.2598, 0.7398], ["Si", 0.2877, 0.832, 0.6105], ["N", 0.7495, 0.2611, 0.3546], ["Si", 0.1719, 0.0546, 0.5902], ["Si", 0.5037, 0.3838, 0.2522], ["N", 0.6987, 0.0459, 0.4208], ["O", 0.6267, 0.7017, 0.6692], ["N", 0.4147, 0.7811, 0.6215], ["N", 0.4799, 0.268, 0.3303], ["O", 0.357, 0.1432, 0.1977], ["Si", 0.7138, 0.1873, 0.4752], ["N", 0.9922, 0.3411, 0.0573], ["Si", 0.7526, 0.137, 0.8733], ["N", 0.0246, 0.0608, 0.6327], ["Si", 0.5985, 0.0863, 0.0259], ["Si", 0.5815, 0.8664, 0.9399], ["N", 0.8102, 0.8017, 0.4461], ["Si", 0.8594, 0.066, 0.0972], ["Si", 0.4748, 0.2134, 0.4641], ["O", 0.8166, 0.2423, 0.8119], ["O", 0.1087, 0.8571, 0.0883], ["Si", 0.7383, 0.6701, 0.4481], ["N", 0.867, 0.031, 0.8199], ["Si", 0.9488, 0.7697, 0.4048], ["Si", 0.6926, 0.2251, 0.2185], ["O", 0.4166, 0.2478, 0.7662], ["Si", 0.1722, 0.9544, 0.1648], ["N", 0.9851, 0.0977, 0.0265], ["Si", 0.0664, 0.2275, 0.0118], ["O", 0.5367, 0.478, 0.3452], ["N", 0.2064, 0.1763, 0.6582], ["N", 0.8086, 0.6841, 0.1068], ["O", 0.9393, 0.6861, 0.2944], ["Si", 0.6229, 0.4151, 0.0386], ["O", 0.9912, 0.3154, 0.2951], ["O", 0.0188, 0.6891, 0.4953], ["Si", 0.581, 0.607, 0.3359], ["N", 0.5057, 0.7616, 0.8727], ["N", 0.5905, 0.6788, 0.4598], ["N", 0.4883, 0.6675, 0.2383], ["O", 0.1532, 0.4454, 0.1866], ["N", 0.2567, 0.0169, 0.0581], ["Si", 0.7456, 0.9237, 0.497], ["N", 0.514, 0.3837, 0.9415], ["N", 0.3897, 0.6042, 0.9962], ["N", 0.5889, 0.1204, 0.1727], ["Si", 0.9201, 0.9738, 0.6866], ["N", 0.2313, 0.7762, 0.4799], ["N", 0.17, 0.0267, 0.4468], ["Si", 0.8872, 0.224, 0.3111], ["O", 0.8415, 0.9385, 0.1599], ["Si", 0.8547, 0.3127, 0.6967], ["N", 0.7464, 0.0669, 0.0029], ["N", 0.4638, 0.0755, 0.4012], ["Si", 0.0225, 0.5983, 0.8515], ["O", 0.2325, 0.8927, 0.273], ["N", 0.6507, 0.8057, 0.0563], ["Si", 0.4845, 0.2492, 0.8864], ["Si", 0.5672, 0.9763, 0.4198], ["N", 0.2202, 0.3721, 0.7161], ["O", 0.1323, 0.5123, 0.8243]]}, "structure_after_r2scan": {"lattice_angstrom": [[11.53, -0.156, 0.152], [-0.156, 11.826, -0.193], [0.152, -0.193, 11.926]], "sites_fractional": [["Si", 0.4698, 0.1381, 0.2678], ["Si", 0.1432, 0.6897, 0.5592], ["Si", 0.7814, 0.4995, 0.8646], ["N", 0.0296, 0.8864, 0.3877], ["O", 0.4007, 0.1835, 0.985], ["Si", 0.8429, 0.6173, 0.2253], ["Si", 0.0197, 0.0609, 0.886], ["N", 0.9706, 0.5849, 0.7072], ["Si", 0.3672, 0.7079, 0.9027], ["O", 0.274, 0.9736, 0.6284], ["N", 0.0056, 0.3432, 0.6879], ["Si", 0.5382, 0.7638, 0.5743], ["N", 0.6888, 0.8599, 0.8342], ["O", 0.5503, 0.8868, 0.3123], ["Si", 0.891, 0.4434, 0.0313], ["N", 0.3928, 0.4379, 0.1661], ["Si", 0.8021, 0.8287, 0.0835], ["O", 0.3974, 0.4856, 0.7902], ["N", 0.704, 0.624, 0.8794], ["N", 0.786, 0.4408, 0.7272], ["N", 0.9048, 0.4952, 0.1691], ["N", 0.0949, 0.9398, 0.8608], ["Si", 0.3988, 0.4708, 0.9249], ["Si", 0.843, 0.5493, 0.6464], ["Si", 0.3686, 0.92, 0.0275], ["N", 0.9518, 0.1267, 0.4024], ["N", 0.5977, 0.8947, 0.5321], ["Si", 0.6301, 0.7231, 0.8006], ["N", 0.6109, 0.17, 0.9029], ["Si", 0.4862, 0.8069, 0.2223], ["N", 0.2917, 0.8265, 0.9403], ["N", 0.7995, 0.5732, 0.5265], ["Si", 0.016, 0.4039, 0.1866], ["N", 0.8264, 0.2273, 0.5739], ["N", 0.1854, 0.5566, 0.6129], ["N", 0.8286, 0.9994, 0.5859], ["Si", 0.8309, 0.8859, 0.8473], ["N", 0.5059, 0.9774, 0.9823], ["N", 0.8328, 0.177, 0.1856], ["N", 0.5968, 0.5531, 0.0819], ["O", 0.3852, 0.2771, 0.5493], ["N", 0.1962, 0.2484, 0.0846], ["Si", 0.2672, 0.526, 0.7437], ["Si", 0.1821, 0.8823, 0.4003], ["O", 0.5945, 0.2267, 0.5329], ["O", 0.8755, 0.8511, 0.9664], ["Si", 0.3269, 0.2709, 0.674], ["Si", 0.2998, 0.1497, 0.0777], ["Si", 0.0526, 0.0289, 0.3636], ["Si", 0.4528, 0.5763, 0.1246], ["Si", 0.6858, 0.6584, 0.0302], ["Si", 0.0753, 0.4775, 0.6803], ["Si", 0.1437, 0.8389, 0.9554], ["N", 0.4017, 0.8422, 0.1306], ["N", 0.1536, 0.7885, 0.6684], ["O", 0.2767, 0.4128, 0.9728], ["N", 0.068, 0.7307, 0.8841], ["O", 0.0835, 0.042, 0.2293], ["O", 0.2907, 0.6524, 0.8027], ["N", 0.9183, 0.5292, 0.9208], ["Si", 0.0615, 0.8206, 0.7723], ["N", 0.0808, 0.1973, 0.8627], ["N", 0.6214, 0.3443, 0.1662], ["Si", 0.2568, 0.3889, 0.1067], ["Si", 0.9157, 0.1141, 0.5428], ["N", 0.723, 0.6149, 0.312], ["N", 0.9205, 0.8407, 0.7343], ["N", 0.7545, 0.4113, 0.9772], ["Si", 0.1219, 0.2667, 0.7393], ["Si", 0.2885, 0.8369, 0.61], ["N", 0.75, 0.2615, 0.3556], ["Si", 0.177, 0.0593, 0.5864], ["Si", 0.5003, 0.3836, 0.2524], ["N", 0.7011, 0.0448, 0.4247], ["O", 0.627, 0.7061, 0.6684], ["N", 0.4102, 0.7782, 0.6317], ["N", 0.4805, 0.27, 0.3322], ["O", 0.3528, 0.1475, 0.2017], ["Si", 0.7154, 0.1886, 0.4741], ["N", 0.9909, 0.3427, 0.0535], ["Si", 0.757, 0.1372, 0.8756], ["N", 0.0264, 0.0617, 0.6264], ["Si", 0.5988, 0.0865, 0.0279], ["Si", 0.5833, 0.8621, 0.9429], ["N", 0.8086, 0.7989, 0.4557], ["Si", 0.8615, 0.0668, 0.0959], ["Si", 0.4755, 0.2178, 0.4633], ["O", 0.8189, 0.2389, 0.8064], ["O", 0.1002, 0.8552, 0.0863], ["Si", 0.7346, 0.6662, 0.451], ["N", 0.8728, 0.0317, 0.8212], ["Si", 0.9494, 0.7682, 0.4099], ["Si", 0.6935, 0.2282, 0.2198], ["O", 0.4233, 0.2428, 0.7686], ["Si", 0.1687, 0.949, 0.1659], ["N", 0.9898, 0.0987, 0.0237], ["Si", 0.0674, 0.2298, 0.0086], ["O", 0.5278, 0.4818, 0.3439], ["N", 0.2107, 0.1796, 0.6586], ["N", 0.8123, 0.6875, 0.1069], ["O", 0.9408, 0.6879, 0.2962], ["Si", 0.6212, 0.4135, 0.0412], ["O", 0.9913, 0.3208, 0.2916], ["O", 0.022, 0.6874, 0.4932], ["Si", 0.5746, 0.6105, 0.3364], ["N", 0.5058, 0.7561, 0.875], ["N", 0.584, 0.6764, 0.4635], ["N", 0.4821, 0.6671, 0.241], ["O", 0.1521, 0.4497, 0.1812], ["N", 0.2579, 0.0124, 0.064], ["Si", 0.7422, 0.924, 0.4999], ["N", 0.5133, 0.3812, 0.9434], ["N", 0.3883, 0.6008, 0.9998], ["N", 0.588, 0.1213, 0.1738], ["Si", 0.9209, 0.9744, 0.6839], ["N", 0.2368, 0.7816, 0.4776], ["N", 0.1776, 0.03, 0.4439], ["Si", 0.8903, 0.223, 0.3119], ["O", 0.8426, 0.9415, 0.1568], ["Si", 0.854, 0.3114, 0.6948], ["N", 0.7491, 0.0693, 0.0029], ["N", 0.4637, 0.0785, 0.4012], ["Si", 0.0185, 0.6013, 0.8473], ["O", 0.2285, 0.8876, 0.2695], ["N", 0.654, 0.8036, 0.0534], ["Si", 0.4864, 0.245, 0.8896], ["Si", 0.565, 0.9776, 0.4209], ["N", 0.2315, 0.3741, 0.7199], ["O", 0.1257, 0.5124, 0.8169]]}, "run_times": ["r²SCAN and HSE06 on the channel's crystal in our DFT code (4 atoms): 11 s on 16 vCPUs (Intel Xeon).", "melt, quench and vibrations of the glass with PET-MAD, 6 runs (129 atoms): 2,822 to 3,154 s each on 4 vCPUs (AMD EPYC).", "r²SCAN relaxation of the glass in our DFT code, 5 runs (129 atoms): 83 to 142 s each on 16 vCPUs (AMD EPYC, Intel Xeon).", "levels of the glass in our DFT code, once with HSE06 and twice with dielectric-dependent PBE0, 5 runs (129 atoms): 141 to 441 s each on 16 vCPUs (AMD EPYC, Intel Xeon).", "r²SCAN relaxation of the glass in our DFT code, with no result: 363 s on 16 vCPUs (Intel Xeon).", "melt and quench of the insulator on the channel with PET-MAD, 10 runs (311 atoms): 943 to 1,891 s each on 16 vCPUs (AMD EPYC, Intel Xeon).", "r²SCAN relaxation of the stack in our DFT code, 10 runs (401 atoms): 306 to 1,859 s each on 16 vCPUs (AMD EPYC, Intel Xeon)."]}